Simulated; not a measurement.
{"formula": "Na2Co(HPO3)2", "space_group": "P2_12_12_1", "property": "magnetic ground state among collinear orders", "method": {"name": "r²SCAN+U (U = 2.3 eV on Co)", "program": "dft", "known_error": "On oxides and halides with a U in our tests, it told rightly whether a magnet has a net moment or is an antiferromagnet in 158 of 184, missed measured ordered moments by 0.3 μB on average, and gave an order to 10 of 11 that really have none. Its competing phases and elements may have used any of our builds. Put on one zero, their energies agreed within 0.13 meV per atom in nine of ten, but about one magnetic run in fifty ended in another state."}, "notes": ["The moments are spins alone, and a site's is that within a sphere whose radius is about 0.4 of its atom's shortest bond.", "In our tests on oxides, the gap in r²SCAN with a U missed measured ones by 0.5 eV on average, and was about as often too wide as too narrow.", "With a U, an order of the d orbitals can distort a crystal far more than it really does."], "caution": "Some of these results are doubtful; see the notes after them.", "structure": {"cell": {"a": 5.398, "b": 9.114, "c": 12.054}, "sites": [["Na", "4a", 0.2294, 0.0252, 0.4043], ["Na", "4a", 0.2472, 0.4236, 0.2815], ["Co", "4a", 0.2452, 0.1152, 0.1616], ["H", "4a", 0.2408, 0.753, 0.4213], ["H", "4a", 0.2491, 0.7626, 0.0676], ["P", "4a", 0.2348, 0.2501, 0.6838], ["P", "4a", 0.2454, 0.6237, 0.4839], ["O", "4a", 0.0088, 0.5392, 0.4559], ["O", "4a", 0.0178, 0.8203, 0.7943], ["O", "4a", 0.0271, 0.4624, 0.9451], ["O", "4a", 0.0477, 0.6529, 0.2183], ["O", "4a", 0.2403, 0.3305, 0.1055], ["O", "4a", 0.2467, 0.9044, 0.2323]], "relaxed_in": "r²SCAN+U (U = 2.3 eV on Co)", "starting_structure": "a measured one from the Crystallography Open Database"}, "values": {"magnetic_order": "antiferromagnetic", "kind_of_order_is_decided_in_this_method": true, "net_moment_μB_per_formula_unit": 0.0, "site_moments_μB": {"Co": [2.64, -2.64]}, "list_of_orders": [{"order": "the ground state's order (spins opposed in all of the Co–Co pairs at 5.34 Å, none at 5.69 Å and all at 6.38 Å)", "energy_meV_per_magnetic_atom": -2.3}, {"order": "spins opposed in half of the Co–Co pairs at 5.34 Å, none at 5.69 Å and half at 6.38 Å", "energy_meV_per_magnetic_atom": -2.3}, {"order": "spins opposed in all of the Co–Co pairs at 5.34 Å, half at 5.69 Å and half at 6.38 Å", "energy_meV_per_magnetic_atom": -2.3}, {"order": "spins opposed in half of the Co–Co pairs at 5.34 Å, half at 5.69 Å and all at 6.38 Å", "energy_meV_per_magnetic_atom": -2.3}, {"order": "parallel spins", "energy_meV_per_magnetic_atom": 0}]}, "ground_state": {"method": "r²SCAN+U", "program": "dft", "energy_above_hull_meV_per_atom": 12}, "notes_on_the_results": {"notes": ["By their coarse meshes of k-points, the list's energies can be several meV off.", "The crystal's relaxation began in space group Pnma with 52 atoms in the primitive cell, and didn't keep that symmetry.", "The lowest calculated mixture of competing phases rests on the fitted energy of Co, with which that metal's compounds are usually off by 0.1 eV for each of its atoms, and seldom by over 0.3. Alloys and other metal-rich compounds of Co are left out in r²SCAN+U, and one of them might lower the mixture.", "Spins are opposed in all of the Co–Co pairs at 5.34 Å and in none at 5.40 Å. The spins form alternating (010) layers, 2.1 to 2.5 Å apart.", "This is the lowest state found from 13 collinear starts. The list's distances and energies, per Co, are from rougher runs with fewer k-points, on the structure relaxed from parallel spins. With the full k-points, and relaxed only where that promised a gain, this state lies 2.3 meV per Co below parallel spins. Relaxing this order promised next to no gain, so its structure is the one to which the parallel start relaxed. The list leaves out further states, from −2.3 up.", "The electrons with a U may settle in several states, and this is the lowest that a search found in this cell. The orbitals with a U have less symmetry than the starting structure, and the atoms were free to follow."]}}